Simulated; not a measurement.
{"formula": "RhIrGe2", "space_group": "P2_1/m", "property": "relaxed structure and formation energy", "method": {"name": "r²SCAN", "program": "our DFT code", "known_error": "On alloys and other crystals with few anions or none in our tests, it missed measured formation enthalpies by 0.05 eV per atom and volumes by 1.5% on average. Its competing phases and elements may have used any of our builds. Put on one zero, their energies agreed within 0.13 meV per atom in nine of ten, but about one magnetic run in fifty ended in another state."}, "notes": ["A learned potential took the relaxation's first steps, and DFT finished it. No distortion of lower symmetry was looked for, except any that an order of spins or orbitals brings, so the crystal may be unstable against one.", "The values with spin–orbit coupling rest on a further run, with no atom moved. All the others leave it out. In our tests on six compounds, our DFT code and VASP differed by 0.01 eV per atom on average in the coupling's effect on the formation energy.", "The hull is built from a list of measured and predicted phases of these elements, in the same method. Most of those were relaxed by a learned potential and then loosely by DFT, which in a few left the potential's cell as it was.", "In our tests the cohesive energies of 22 transition metals missed by 0.4 eV per atom on average, and a compound carries its elements' errors in proportion.", "The states at the Fermi level are averaged over about 0.1 eV.", "A label such as Ge1 counts that element's sites, in the structure's order.", "The formation energy is relative to fcc Rh, fcc Ir and diamond Ge."], "values": {"formation_energy_eV_per_atom": -0.452, "energy_above_hull_meV_per_atom": 0, "cohesive_energy_eV_per_atom": 5.53, "band_gap_eV": 0.0, "states_at_fermi_level_per_eV_per_atom": 0.48, "unenhanced_sommerfeld_coefficient_mJ_per_K2_per_mol_of_atoms": 1.13, "density_g_per_cm3": 11.87, "volume_Å3_per_atom": 15.4, "magnetic_order": "none", "formation_energy_with_spin_orbit_eV_per_atom": -0.441, "band_gap_with_spin_orbit_eV": 0.0, "states_at_fermi_level_with_spin_orbit_per_eV_per_atom": 0.48, "dimensions_of_bonding": 3, "is_polar": false, "nearest_neighbours_Å": {"Ir–Ge": 2.48, "Rh–Ge": 2.48}, "neighbours": {"Rh": "6 Ge at 2.48 to 2.58 Å, 2 Ir at 2.86 Å and 2 Rh at 3.14 Å", "Ir": "6 Ge at 2.48 to 2.56 Å, 2 Rh at 2.86 Å and 2 Ir at 3.14 Å", "Ge1": "3 Ir (1 at 2.48 and 2 at 2.56 Å), 3 Rh (2 at 2.48 and 1 at 2.56 Å) and 2 Ge at 2.95 Å", "Ge2": "3 Ir (2 at 2.49 and 1 at 2.54 Å), 3 Rh (1 at 2.49 and 2 at 2.58 Å) and 2 Ge at 2.91 Å"}, "lowest_mixture_of_other_formulas": [{"formula": "Rh3IrGe4", "space_group": "Pm", "share_of_atoms": 0.5, "formation_energy_eV_per_atom": -0.507, "structure_is_from": "OQMD"}, {"formula": "RhIr3Ge4", "space_group": "Pm", "share_of_atoms": 0.5, "formation_energy_eV_per_atom": -0.394, "structure_is_from": "OQMD"}], "energy_above_that_mixture_meV_per_atom": -2}, "structure": {"cell": {"a": 5.612, "b": 3.472, "c": 6.322, "beta": 90.07}, "sites": [["Rh", "2e", 0.004, 0.25, 0.2928], ["Ir", "2e", 0.504, 0.25, 0.2066], ["Ge", "2e", 0.1949, 0.25, 0.9256], ["Ge", "2e", 0.6916, 0.25, 0.5723]], "relaxed_in": "r²SCAN", "before_relaxation": {"source": "a calculated one from the Open Quantum Materials Database", "space_group": "P2_1/m", "cell": {"a": 5.696, "b": 3.408, "c": 6.467, "beta": 90.11}, "sites": [["Rh", "2e", 0.0045, 0.25, 0.2947], ["Ir", "2e", 0.5045, 0.25, 0.2059], ["Ge", "2e", 0.1937, 0.25, 0.9315], ["Ge", "2e", 0.6921, 0.25, 0.5668]]}}, "notes_on_the_results": {"notes": ["Another structure of this formula, one from OQMD in space group Pmn2_1, lies 2 meV per atom below the crystal, which counts as a tie, and has nearly the same volume.", "No lower state came from starting with parallel or opposed spins."]}, "run_times": {"relaxation_and_ground_state": ["The learned potential PET-MAD, first guess at the structure, which DFT may not use (8 atoms): 11 s on 4 vCPUs (AMD EPYC).", "Our DFT code, r²SCAN single point, 7 runs (8 atoms): from 11 s (280 k-points, light settings) to 25 s (240 k-points, spin-polarised, light settings) on 4 vCPUs (AMD EPYC), summing to 1.9 min.", "Our DFT code, r²SCAN single point, 5 runs: from 11 s (16 atoms, 120 k-points, spin-polarised, light settings) to 20 s (16 atoms, 140 k-points, spin-polarised, light settings) on 16 vCPUs (AMD EPYC), summing to 76 s.", "Our DFT code, r²SCAN relaxation (8 atoms, 288 k-points, 7 steps): 13 s on 16 vCPUs (AMD EPYC).", "Our DFT code, r²SCAN single point with band energies (8 atoms, 360 k-points, bands at 492 k-points): 12 s on 16 vCPUs (AMD EPYC).", "Our DFT code, r²SCAN single point with density of states (8 atoms, 180 k-points, 1,440-point k-mesh for the density of states): 10 s on 16 vCPUs (AMD EPYC).", "Our DFT code, r²SCAN+SOC single point with density of states (8 atoms, 180 k-points, 1,440-point k-mesh for the density of states): 36 s on 16 vCPUs (AMD EPYC).", "Together these used 48 vCPU-minutes."]}}